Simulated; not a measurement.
{"film": "Co", "face": "Co(0001)", "precursor": "CoH(PF3)4", "co_reactants": ["CH3OH"], "about": "A calculated cycle of thermal atomic layer deposition (ALD), in growth on one face of the film itself, so it says nothing of nucleation on another material. Its values are calculated, and use a measurement only where they say so. The precursor and the process may never have been tried, and volatility wasn't calculated. * marks an adsorbed species, (g) a gas and (s) a solid. Formulas show which atoms are joined, and no multiple bonds.", "caveat": "In rev-vdW-DF2's tests of this slab with Cl, CO and an adatom, a finer k-mesh than the energies' moved an energy of adsorption by up to 0.02 eV (1.2%), a wider cell (where the site was the same) by 0.01 eV (0.7%), and more held layers by 0.02 eV (0.9%), where the percentages are of those energies' mean size. r²SCAN+rVV10 makes the clean slab a stronger magnet than rev-vdW-DF2 does (1.80 μB an atom against 1.67), and can stand apart on it: counted from CH₄ and H₂, it puts a C atom 0.67 eV higher, against at most 0.13 on the pure metals without spin.", "series": ["Thermal ALD on Co(0001) with CH3OH, in which the metal's precursor changes", "Thermal ALD on Co(0001) from CoH(PF3)4, in which the co-reactant changes", "Thermal ALD from CoH(PF3)4 and CH3OH, in which the film or its face changes"], "conditions": "CoH(PF3)4 at 10 Pa for 2 s, then CH3OH at 100 Pa for 10 s, each followed by 5 s in vacuum.", "method": {"slab": "The slab was cut from the crystal at rev-vdW-DF2's lattice (a = 2.478, c = 4.003 Å), and is 6.0 Å thick, with its lowest 50% of atoms held. It's a magnet in rev-vdW-DF2, with up to 1.7 μB on an atom, and the learned potentials that proposed its structures take no spin.", "dft": "Plane-wave PAW DFT in our DFT code. Each adsorbed fragment and each step was calculated alone on a slab about 11 to 14 Å wide. Learned potentials proposed poses and paths, and rev-vdW-DF2 gave the structures and the adsorbates' harmonic vibrations. r²SCAN+rVV10, optB88-vdW and RPBE are single points on those. optB88-vdW is close kin to rev-vdW-DF2, so their agreement shows little. RPBE has no dispersion, and can leave a molecule unbound on those structures, which acts as a false barrier to its landing, so its kinetics means little for bulky precursors.", "network": "The steps were listed by rule: the loss of each ligand, the scissions of small fragments, chosen transfers of H and of ligands, and the ways to volatile products. A step outside that list may be faster. A metal complex or silane that any of our cycles doses is taken only in the pose in which it lands, even where a step makes it on the face. Some have a form that is lower by 0.2 to about 2 eV, so such a step can be far too slow. No step here joins C* to C2*, which can matter. ", "rates": "Harmonic transition-state theory, on the adsorbates' own modes less a saddle's lowest, with those under 50 cm⁻¹ raised to that, and ideal gases with their full entropy. There's no tunnelling, and equivalent paths count once. Diffusion and a molecule's landing in its adsorbed state are assumed to have no barrier. An atom joins or leaves a solid, with no barrier, as a bare adatom. On a flat face a lone one usually lies well above the solid, so the last ligand may leave more easily at a real step or island. A metal atom can also do so with one of the face's O, as at a kink, and in a further run with one halogen. Either can give etching, which may or may not be real. Where DFT's layers of a compound film's own elements, or of Al or Zn, gather into islands, atoms also pass straight between those and the solids, which can speed etching as well as growth, though a step's values are a lone adatom's. Other atoms first have to leave theirs.", "simulation": "Our own mean-field rate equations, with 15 sites a nm² and nothing fitted to measurements, ran from the clean face for up to 100 cycles. Residues can go on building up for thousands, so even a growth that isn't marked as still changing may later fall, or stop. By-products never return, one with a metal, Si or B but no C or H leaves no faster than its vapour pressure in that functional allows (where it isn't also a reactant, and the calculated solids and 100 Pa of O2 can make it up; RPBE's is often many powers of ten above the others', and can give false etching), and the face keeps its structure. In a cycle, residues stay on top and block the face, and a solid that their chemical potentials favour is only noted. The precursor was also run by itself, on the steps that all its cycles on this face share, and once more with its metal's carbides, nitrides, oxides and phosphides free to grow and one atomic layer of the film within reach. Any carbon of its own can also become graphite, with no barrier, in a third such run, and in no other. In those three its own O, and its N except on a nitride, are crowded as its other fragments are. No other solid has a surface of its own, so the model can miss the growth of an oxide that ends a real window. The cycles ended sooner only where they repeated exactly, or were very slow to integrate. Any others are marked as still changing if their deposit varied by over 5% plus 0.005 atoms a nm² in the last 30, unless they swing. A swing's mean can depend on the time steps. Bare foreign adatoms that are under 1e-20 a site name no solid, unless the face also holds islands of them, or bare carbon chains.", "crowding": "A fragment's binding weakens as in DFT's layers of it, or of one with the same two or more atoms other than H, and steeply beyond the densest, which a small cell can make too sharp for a large ligand. Any other, and NH3, is raised by the layer's spreading pressure times its van der Waals footprint, and if it's volatile by at most its binding. Any attraction in DFT's layers is left out, unless single atoms gather into islands. A gas with a calculated vapour pressure counts as volatile above 1e-4 Pa, a sharp switch that can itself start or stop the growth. Only this cycle's own layers lend their curves, so another cycle on this face may crowd the same fragment differently. A molecule that may lie on top of the layer takes almost no room, so one that evaporates slowly can pile up past a layer. A metal complex's saddle is raised as its reactants are, and any other by the mean of its two sides. There are no hydrogen bonds between unlike species, so NH3 and H2O are hindered too much. In 5678 of our rev-vdW-DF2 calculations of a fragment or a saddle in a layer of another, made after this rule was chosen, the mean rise was 0.52 eV, and 0.80 eV by this rule, whose mean error was 0.50 eV (77% of the rises' mean size). 40% of those layers were of O, CO, Cl or F, and 75% on pure metals. A full layer can jam, since a step's products need their whole size in it, which can give a false lack of growth. Growth can be very sensitive to those sizes: making one residue 7% smaller cut one cycle's a hundredfold, and giving fragments that differ only in H their own sizes, in place of one, moved some onsets by over 200 K, in several functionals alike. The model also assumes that H crowds only H, that bare metal atoms crowd only each other, that a co-reactant's own O, N, halogen, Si, B, Al or Zn species crowd only each other (but for O beside a halide or oxide precursor), and that all the rest crowd each other. In DFT's layers those groups do crowd each other. The assumption stands in for a real layer's defects and for reactions on top of it, so the groups' amounts can add up to more than a real face holds. One further run has a single group."}, "checks_against_measurements": ["This model missed our pass mark against published processes (70% of each outcome right, and temperatures within 50 K, better than guessing their median and 75% in order). So did an earlier version, whose cases guided its changes. It ran at its own doses, on flat faces, and is fitted to no case, but wasn't built blind to any. Growth counted, self-limited or not, at any temperature that the paper tried, unless one foreign solid stayed favoured. The figures are rev-vdW-DF2's. Its new cases are too few for a pass. Of 6 processes that grew the metal, it grew it in 3, but all of those are just old cases with one more dose. In 6 that grew an oxide or a nitride, it grew no metal, but nothing else either. For 7 precursors, its temperatures of decomposition were a mean 219 K from the published ones (42% of the absolute temperature; +162 K with its sign), or 120 K (23%; +40 K) if their carbon can become graphite, against 85 K for guessing their median. Many of the published ones are only upper bounds, and one is disputed. On the old cases, which are no test of the changes, it grew the metal in 19 of the 24 that did (RPBE in 4, and rev-vdW-DF2 in 2 if every adsorbate crowds every other), and wrongly in 3 of the 11 that didn't. It was off by 78 K (16%; +58 K) in 18 lowest reported temperatures of growth, against 47 K for guessing, and by 267 K (50%; +255 K) in 8 of decomposition, or 126 K (24%; +37 K) with graphite, against 86 K. Temperatures outside 50 to 650 °C count as those ends, and without graphite 9 of the 15 precursors didn't decompose below 650 °C. Most of the processes that grew the metal burn the ligands of Ru, Rh or Ir, and none confirms the model's growth from a chloride, or of a silicide or an aluminide.", "The model also missed our pass mark on published processes for Co, Cu, Ni, Pt, W and four nitrides, with no silicide or aluminide among them. They were listed beforehand, but the model was then changed after runs on closely related cycles, and a few weren't calculated. In rev-vdW-DF2 it grew the metal in 13 of 15 that did (7 if every adsorbate crowds every other, and 4 in RPBE), though two of those were only a Cu precursor's own decomposition. The count stayed at 13 until more of nitrogen's steps were added, which made it 14, but that came after these results had been seen, so the gain is no test. It grew the metal in just 2 of 12 more that had been set aside as poorer tests. It grew a conducting nitride in 2 of 10 that did, and only from 450 °C. Of 28 that gave an oxide, another nitride or nothing, it wrongly grew the conductor in 11 (4 with that crowding), and nothing in 14. With O₂ or O₃ as the only co-reactant, all 12 processes of Co, Cu, Ni and W really gave oxides, but it gave the metal in 7. It was off by a mean 122 K (23% of the absolute temperature; +89 K with its sign) in 11 lowest reported temperatures of growth, most of all on the nitrides, against 79 K for guessing their median. In 11 temperatures of decomposition, many only bounds and none on Cu or Ni, it was off by 264 K (51%; +264 K), or 135 K (26%; +84 K) with graphite, against 66 K. Those figures count as 650 °C the 2 that didn't grow below that, and the 7 that didn't decompose (1 with graphite).", "Against the tabulated enthalpies of 26 whole reactions of 12 precursors (halides, carbonyls and RuO₄), for each molecule of precursor, the mean absolute error was 1.57 eV (47% of the mean size) in rev-vdW-DF2, 1.59 (47%) in r²SCAN+rVV10, 1.94 (57%) in optB88-vdW and 1.76 (52%) in RPBE. Every one was too far uphill in every method, so the methods' spread doesn't show this error. VASP repeated three of them in all but RPBE, and was a further 0.05 to 0.36 eV uphill (2% to 13% of the error). In rev-vdW-DF2, 93 differences between them of over 0.3 eV (5.1 on average) were 15% off, and 95% had the right sign. So rev-vdW-DF2 missed our pass mark (0.5 eV and 15%). For 3 that burn two precursors' ligands, the mean absolute error was 5.53 eV (8.9% of the mean size) in rev-vdW-DF2, 4.46 (7.1%) in r²SCAN+rVV10, 5.67 (9.1%) in optB88-vdW and 4.88 (7.8%) in RPBE. So rev-vdW-DF2 missed our pass mark (the same).", "Against 15 barriers of small molecules on Ru, Rh, Ir and NiAl, derived from measurements (three are those of functionals that match molecular beams, one of them RPBE), the mean absolute error was 0.41 eV (46% of the mean size) in rev-vdW-DF2, 0.50 (55%) in r²SCAN+rVV10, 0.35 (39%) in optB88-vdW and 0.16 (18%) in RPBE. On average rev-vdW-DF2 put the 7 from the gas 0.56 eV (77%) too low, the 5 splittings on the surface 0.29 eV (31%) too low and the 3 recombinations 0.28 eV (22%) too high. In rev-vdW-DF2, 29 differences between them of over 0.2 eV (0.87 on average) were 58% off, and 86% had the right sign. So rev-vdW-DF2 missed our pass mark (0.2 eV and 25%, with differences under 50% off and 85% right in sign). RPBE met it. Trends between faces are barely tested. No measured case had a halogen, a precursor or a large ligand, or was on Mo or a silicide.", "Against 9 binding energies of H, O and small molecules on Ru, Rh and Ir, derived from measurements, the mean absolute error was 0.33 eV (29% of the mean size) in rev-vdW-DF2, 0.49 (43%) in r²SCAN+rVV10, 0.33 (29%) in optB88-vdW and 0.29 (25%) in RPBE. In rev-vdW-DF2, all of them were too strong. RPBE's error is mostly that of NH₃ and two alkanes, which it binds too weakly or not at all. In rev-vdW-DF2, 7 differences between them of over 0.2 eV (0.61 on average) were 25% off, and 100% had the right sign. So rev-vdW-DF2 missed our pass mark (0.2 eV and 25%, with differences under 50% off and 85% right in sign). Trends between faces are barely tested. No measured case had a halogen, a precursor or a large ligand, or was on Mo or a compound."], "this_network": {"fragments": 53, "steps": {"with a saddle": 73, "with no saddle on their lowest proposed path": 3, "with an estimated top": 2, "dropped, since a fragment of theirs falls apart by itself": 2}, "layers": 13}, "how_steps_are_given": "Each functional's list is the reaction energy and the barrier (electronic, in eV), and log10 of the rate constant per second at 200, 300 and 400 °C. All are for the bare face, and count from reactants that lie apart, so crowding changes them. A rate is the constant times each reactant's coverage, and a landing's is for one site at its dose's pressure. The bonds and the prefactor are rev-vdW-DF2's, and the prefactor goes with the electronic barrier at 300 °C. The lists of fastest steps rank only scissions, chosen transfers and desorption, and not additions or most other reverse steps, which may be faster.", "cycle": {"simulation": "rev-vdW-DF2's at 75 °C", "outcome": "unlimited growth, with solid C favoured", "its last cycle's balance for each Co atom, to two figures, without traces but with side reactions, which an endless supply of gas can make huge": "CoH(PF3)4(g) → Co(s) + 4 PF3(g) + 0.58 H2(g)", "route": "One closed route along that cycle's net flows, for one unit of Co. Others run beside it, so its net reaction needn't be the balance. On balance this route takes up no CH3OH.", "net": {"reaction": "CoH(PF3)4(g) → Co(s) + 4 PF3(g) + 1/2 H2(g)", "electronic energy, and free energy at 200, 300 and 400 °C with each gas at 1 bar, in eV": {"rev-vdW-DF2": [2.09, -0.84, -1.39, -1.93], "r²SCAN+rVV10": [2.85, -0.08, -0.63, -1.17], "optB88-vdW": [2.04, -0.89, -1.44, -1.98], "RPBE": [1.43, -1.5, -2.05, -2.58]}, "agreement": "The functionals agree on the sign at 300 °C, where they differ by up to 1.42 eV, or 103% of its mean size.", "by_other_methods": {"about": "Enthalpy at 298 K, partly from measurement. The gases and the solid's free atoms are in each method, in Gaussians, with rev-vdW-DF2's vibrations. The atoms condense by their elements' measured enthalpies of sublimation (CRC Handbook, 2000), and a compound forms from its elements in rev-vdW-DF2. It has no spin–orbit coupling, whose lowering of a heavy atom would put deposition further downhill. No rate or simulation uses it. Against the tabulated enthalpies of 12 reductions of gaseous halides and oxides by H₂, the mean absolute error was 0.46 eV (20% of the mean size) in ωB97M-V, 0.55 (23%) in ωB97M(2) and 0.35 (15%) in CCSD(T). So ωB97M-V missed our pass mark (0.5 eV and 15%). On the 26 reactions by which the slabs' methods were checked, the mean absolute error was 0.72 eV (21% of the mean size) in ωB97M-V, 0.85 (25%) in ωB97M(2) and 0.32 (9.4%) in CCSD(T). On the 3 that burn ligands, the mean absolute error was 1.68 eV (2.7% of the mean size) in ωB97M-V, 1.68 (2.7%) in ωB97M(2) and 0.32 (2.1%) in CCSD(T) (on the 1 that gave a value). No scored case had Rh or Ir. The double hybrid ωB97M(2) can break down on Ni and Co complexes: it gives 4.0 eV for Ni(CO)4 → Ni + 4 CO, over twice CCSD(T)'s 1.9. No scored case had Co.", "enthalpy_at_25_°C_eV": {"ωB97M-V": 0.78, "ωB97M(2)": 4.07}}}, "doses": [{"dose": "CoH(PF3)4", "sum": "CoH(PF3)4(g) → Co(s) + 4 PF3(g) + 1/2 H2(g)", "steps": [{"step": "CoH(PF3)4(g) → CoH(PF3)4*", "rev-vdW-DF2": [-0.56, 0.0, 3.6, 3.5, 3.0], "r²SCAN+rVV10": [-0.76, 0.0, 3.6, 3.6, 3.5], "optB88-vdW": [-0.78, 0.0, 3.6, 3.6, 3.5], "RPBE": [0.36, 0.36, -5.4, -4.5, -3.8]}, {"step": "CoH(PF3)4* → Co(PF3)4* + H*, with no saddle by assumption", "note": "Many starts of CoH(PF3)4* fell apart as they relaxed on the learned potential PET-MAD, so the simulation lets it split and rejoin with no saddle, beside any path that has one. DFT didn't test that.", "reaction_energy_eV": {"rev-vdW-DF2": -0.72, "r²SCAN+rVV10": -1.08, "optB88-vdW": -0.59, "RPBE": 0.84}}, {"step": "Co(PF3)4* → Co(PF3)3* + PF3*", "rev-vdW-DF2": [-1.74, 0.55, 7.6, 8.5, 9.2], "r²SCAN+rVV10": [-1.83, 0.74, 5.5, 6.9, 7.8], "optB88-vdW": [-1.69, 0.6, 7.0, 8.1, 8.9], "RPBE": [-1.85, 0.78, 5.1, 6.5, 7.5], "bonds_at_the_saddle": "Co–P 2.83 Å", "log10_prefactor": 13.3}, {"step": "Co(PF3)3* → Co(PF3)2* + PF3*", "rev-vdW-DF2": [-0.19, 0.36, 8.6, 9.3, 9.7], "r²SCAN+rVV10": [-0.03, 0.42, 7.9, 8.7, 9.3], "optB88-vdW": [-0.18, 0.38, 8.4, 9.1, 9.6], "RPBE": [-0.28, 0.47, 7.5, 8.3, 8.9], "bonds_at_the_saddle": "Co–F 2.64 Å", "log10_prefactor": 12.5}, {"step": "Co(PF3)2* → Co(PF3)* + PF3*", "note": "In DFT further bonds parted beyond its top.", "rev-vdW-DF2": [-0.12, 0.19, 10.9, 11.2, 11.4], "r²SCAN+rVV10": [-0.13, 0.14, 11.4, 11.6, 11.8], "optB88-vdW": [-0.1, 0.22, 10.6, 10.9, 11.2], "RPBE": [-0.32, 0.16, 11.1, 11.4, 11.6], "bonds_at_the_saddle": "Co–P 2.86 Å", "log10_prefactor": 12.8}, {"step": "Co(PF3)* → Co* + PF3*", "note": "Its lowest proposed path had no saddle. Any further barrier is the height of a pose on that path over the lowest one.", "rev-vdW-DF2": [-0.09, 0.0, 12.6, 12.5, 12.5], "r²SCAN+rVV10": [-0.09, 0.0, 12.4, 12.4, 12.3], "optB88-vdW": [-0.09, 0.0, 12.7, 12.6, 12.5], "RPBE": [-0.2, 0.0, 13.0, 12.9, 12.8], "log10_prefactor": 12.5}, {"step": "PF3* → PF3(g)", "times": "4", "rev-vdW-DF2": [1.5, 1.5, 1.5, 4.0, 5.8], "r²SCAN+rVV10": [1.77, 1.77, -1.5, 1.6, 3.8], "optB88-vdW": [1.48, 1.48, 1.6, 4.1, 5.9], "RPBE": [0.85, 0.85, 8.3, 9.7, 10.6], "log10_prefactor": 17.2}, {"step": "2 H* → H2*, with no saddle by assumption", "times": "1/2", "note": "Many starts of H2* fell apart as they relaxed on the learned potential PET-MAD, so the simulation lets it split and rejoin with no saddle, beside any path that has one. DFT didn't test that.", "reaction_energy_eV": {"rev-vdW-DF2": 0.81, "r²SCAN+rVV10": 0.94, "optB88-vdW": 0.78, "RPBE": 0.78}}, {"step": "H2* → H2(g)", "times": "1/2", "rev-vdW-DF2": [0.29, 0.29, 11.6, 12.0, 12.3], "r²SCAN+rVV10": [0.34, 0.34, 11.0, 11.6, 11.9], "optB88-vdW": [0.22, 0.22, 12.4, 12.7, 12.9], "RPBE": [0.02, 0.02, 13.0, 13.1, 13.1], "log10_prefactor": 14.6}, {"step": "Co* → Co(s)", "reaction_energy_eV": {"rev-vdW-DF2": -1.03, "r²SCAN+rVV10": -0.95, "optB88-vdW": -0.98, "RPBE": -0.94}}]}]}, "competing_reactions": {"fastest_steps_of_each_reactant_and_ligand": {"CoH(PF3)4*": [{"step": "CoH(PF3)4* → Co(PF3)4* + H*, with no saddle by assumption", "values": "as above"}, {"step": "CoH(PF3)4* → CoH(PF3)4(g)", "rev-vdW-DF2": [0.56, 0.56, 12.2, 13.1, 13.1], "r²SCAN+rVV10": [0.76, 0.76, 10.1, 11.3, 12.1], "optB88-vdW": [0.78, 0.78, 9.9, 11.1, 12.0], "RPBE": [-0.36, 0.0, 13.0, 13.1, 13.1], "log10_prefactor": 18.0}, {"step": "CoH(PF3)4* → Co(PF3)4* + H*", "rev-vdW-DF2": [-0.72, 0.32, 10.6, 11.0, 11.3], "r²SCAN+rVV10": [-1.08, 0.26, 11.2, 11.5, 11.8], "optB88-vdW": [-0.59, 0.31, 10.7, 11.1, 11.4], "RPBE": [0.84, 0.99, 3.1, 4.6, 5.7], "bonds_at_the_saddle": "Co–H 1.84 Å", "log10_prefactor": 13.8}], "CH3OH*": [{"step": "CH3OH* → CH3OH(g)", "rev-vdW-DF2": [0.57, 0.57, 10.5, 11.3, 11.9], "r²SCAN+rVV10": [0.7, 0.7, 9.1, 10.2, 10.9], "optB88-vdW": [0.61, 0.61, 10.0, 11.0, 11.6], "RPBE": [0.0, 0.0, 13.0, 13.1, 13.1], "log10_prefactor": 16.4}, {"step": "CH3OH* → CH3O* + H*", "rev-vdW-DF2": [-0.81, 0.79, 6.4, 7.6, 8.4], "r²SCAN+rVV10": [-1.05, 0.79, 6.4, 7.6, 8.4], "optB88-vdW": [-0.78, 0.85, 5.9, 7.1, 8.0], "RPBE": [-0.53, 0.97, 4.6, 6.1, 7.1], "bonds_at_the_saddle": "O–H 1.30 Å", "log10_prefactor": 14.6}, {"step": "CH3OH* → CH2OH* + H*", "rev-vdW-DF2": [0.03, 0.86, 4.4, 5.7, 6.7], "r²SCAN+rVV10": [-0.05, 0.94, 3.6, 5.0, 6.1], "optB88-vdW": [0.16, 0.97, 3.3, 4.8, 5.9], "RPBE": [0.41, 1.14, 1.5, 3.3, 4.6], "bonds_at_the_saddle": "C–H 1.52 Å", "log10_prefactor": 13.3}], "PF3*": [{"step": "PF3* → PF2* + F*", "rev-vdW-DF2": [0.04, 1.02, 2.2, 4.1, 5.4], "r²SCAN+rVV10": [-0.1, 1.09, 1.4, 3.4, 4.8], "optB88-vdW": [0.06, 1.04, 2.0, 3.9, 5.2], "RPBE": [0.24, 1.2, 0.3, 2.5, 4.0], "bonds_at_the_saddle": "P–F 2.15 Å", "log10_prefactor": 13.0}, {"step": "PF3* → PF3(g)", "values": "as above"}]}, "the_precursor_alone": {"about": "One dose and purge of the precursor on the clean face at 400 °C, in rev-vdW-DF2's simulation.", "gases_given_off_less_taken_up_per_nm2": {"PF3(g)": 380, "CoH(PF3)4(g)": -96, "H2(g)": 43, "HF(g)": 9.2}, "left_on_each_nm2": {"P*": 3.2, "F*": 0.34}, "one_of_its_routes": "CoH(PF3)4(g) → Co(s) + 4 PF3(g) + 1/2 H2(g)", "steps": [{"step": "CoH(PF3)4(g) → CoH(PF3)4*", "values": "as above"}, {"step": "CoH(PF3)4* → Co(PF3)4* + H*, with no saddle by assumption", "values": "as above"}, {"step": "Co(PF3)4* → Co(PF3)3* + PF3*", "values": "as above"}, {"step": "Co(PF3)3* → Co(PF3)2* + PF3*", "values": "as above"}, {"step": "Co(PF3)2* → Co(PF3)* + PF3*", "values": "as above"}, {"step": "Co(PF3)* → Co* + PF3*", "values": "as above"}, {"step": "PF3* → PF3(g)", "times": "4", "values": "as above"}, {"step": "2 H* → H2*, with no saddle by assumption", "times": "1/2", "values": "as above"}, {"step": "H2* → H2(g)", "times": "1/2", "values": "as above"}, {"step": "Co* → Co(s)", "values": "as above"}]}, "by_thermodynamics": {"about": "Each reactant's most favourable overall reaction by itself or with the film, whatever its rate, among the calculated solids and this network's gases, by rev-vdW-DF2's free energy at 300 °C.", "CoH(PF3)4": {"reaction": "CoH(PF3)4(g) → 1/3 Co2P(s) + 1/3 Co(s) + 11/3 PF3(g) + HF(g)", "electronic energy, and free energy at 200, 300 and 400 °C with each gas at 1 bar, in eV": {"rev-vdW-DF2": [1.97, -1.01, -1.58, -2.14], "r²SCAN+rVV10": [2.84, -0.13, -0.7, -1.27], "optB88-vdW": [2.02, -0.96, -1.53, -2.09], "RPBE": [1.36, -1.61, -2.18, -2.75]}, "agreement": "The functionals agree on the sign at 300 °C, where they differ by up to 1.48 eV, or 99% of its mean size."}, "CH3OH": {"reaction": "CH3OH(g) → 1/4 CO2(g) + 3/4 CH4(g) + 1/2 H2O(g)", "electronic energy, and free energy at 200, 300 and 400 °C with each gas at 1 bar, in eV": {"rev-vdW-DF2": [-0.68, -0.99, -1.04, -1.09], "r²SCAN+rVV10": [-0.7, -1.01, -1.06, -1.11], "optB88-vdW": [-0.68, -0.99, -1.04, -1.1], "RPBE": [-0.78, -1.09, -1.15, -1.2]}, "agreement": "The functionals agree on the sign at 300 °C, where they differ by up to 0.11 eV, or 10% of its mean size."}}, "decomposition_in_the_gas": {"method": "Single points in Gaussian bases in our DFT code, on PBE0-D3(BJ) structures, for the single steps that a search with the learned potential OrbMol-v2 found likeliest. Saddles have transition-state theory's rates, and bonds that break without one a ceiling, from rejoining at every collision. The rates are for 10 Pa of the vapour in 100 Pa of N2, and are forward ones alone, so less is lost where the products rejoin. Surfaces, chains and routes of several steps aren't counted, and can be far faster. Against 5 measured rates of silanes' and aluminium alkyls' eliminations at high pressure, the rates were off by a mean factor of 18.1 in ωB97M-V, 19.8 in PBE0-D3(BJ) and 86.0 in r²SCAN-D4. As free-energy barriers, in ωB97M-V, 8 differences between them of over 0.2 eV (0.68 on average) were 29% off, and 100% had the right sign. So ωB97M-V missed our pass mark (tenfold, with differences under 50% off and 85% right in sign). No transition metal's rate was checked, nor the slowing at low pressure. These rates aren't in the simulation.", "CoH(PF3)4": {"fastest_at_400_°C": "CoH(PF3)4 → CoH(PF3)3 + PF3", "log10 of a ceiling on the calculated channels' forward rate per second at 200, 300 and 400 °C": {"ωB97M-V": [-0.3, 3.3, 5.7], "PBE0-D3(BJ)": [-1.5, 2.3, 5.0], "r²SCAN-D4": [-3.6, 0.6, 3.5], "ωB97M(2)": [-6.0, -1.4, 1.8], "CCSD(T)": [-2.4, 1.6, 4.3]}}, "CH3OH": {"fastest_at_400_°C": "CH3OH → CH3 + OH", "log10 of a ceiling on the calculated channels' forward rate per second at 200, 300 and 400 °C": {"ωB97M-V": [-27.2, -20.1, -15.0], "PBE0-D3(BJ)": [-26.3, -19.3, -14.4], "r²SCAN-D4": [-24.5, -17.9, -13.2], "ωB97M(2)": [-27.5, -20.3, -15.2], "CCSD(T)": [-26.8, -19.7, -14.8]}}}}, "simulated_growth": {"about": "Simulated every 25 °C. Growth is the metal's atoms a nm² in the last cycle, and counts from 0.15. It's unlimited, as in chemical vapour deposition, if it's over 30 or if a dose of the precursor by itself still deposits over a quarter as much after 200 to 1,900 s of it, on the shared steps, which lack any traps or routes that this cycle's add. That deposit may then still be changing, by tenfold or more. What one reactant deposits otherwise is named at about that share, and etching is a net loss of the metal. Such rates assume an endless supply of gas. Self-limited growth needn't be saturated, since the cycle may clear the residues that stop a reactant by itself. A window is where growth is self-limited, the metal's share of the deposit is within 9 at.% of the film's, the precursor doesn't go on depositing with its residues, and no foreign solid is named. One is named only if it's favoured at the end of every dose (in unlimited growth, of the precursor's), among the elements and the incomplete set of compounds, nearly all binary, that were calculated. The face also has to hold over one atom a nm² of each of its foreign elements, even if only in whole ligands, so a solid may be favoured within a window too. Of several, the one that gains most for each of its atoms is named, though another may be more stable. All four functionals put every checked deposition from a halide, a carbonyl or RuO4 too far uphill, by about half of its enthalpy's mean size, so a lack of growth, or etching, may be false even where they agree.", "doubt": "With no Hubbard U, rev-vdW-DF2 forms CoO from its elements with a static energy of -1.58 eV, 32% less in size than r²SCAN+rVV10's -2.33, so it may miss an oxide. Growth counts as self-limited at 500 to 525 °C in rev-vdW-DF2; 600 to 650 °C in r²SCAN+rVV10, though it's unlimited at a lower temperature. Only thresholds tell the two apart, so it may still rise in step with the dose. ", "rev-vdW-DF2": {"°C": [100, 150, 200, 250, 300, 350, 400], "Co in a cycle": [0.55, 0.6, 2.6, 0.9, 1.1, 1.4], "Co from the precursor alone": [1.2, 4.2, 3.6, 1.1, 1.2, 1.3, 1.4], "the same if its residues can form solids": [0.036, 0.59, 2.0, 5.6, 18, 44, 94], "still_changing_in_the_last_cycle": "100 to 125, 225 to 375 and 525 to 650 °C", "at_50_°C_where_the_cycles_give_no_growth": {"left_on_each_nm2": {"F*": 3.1, "PF3*": 1.4, "H*": 1.1, "PF*": 0.84}, "most_limiting_step": "PF3* → PF3(g), in the dose and purge of CoH(PF3)4. Its barrier on the bare face is 1.50 eV. Made ten times faster both ways, it raises the growth a few cycles later from 0.13 to 0.32, the most of 9 tried that pile up no residue. Over the last 20 of 200 more cycles the mean growth is 0.23 with that haste, and 0.11 without."}}, "r²SCAN+rVV10": {"°C": [100, 150, 200, 250, 300, 350, 400], "Co in a cycle": [0.014, 0.046, 0.11], "Co from the precursor alone": [0.026, 0.028, 0.036, 0.059, 0.29, 1.1, 2.1], "the same if its residues can form solids": [0.021, 0.028, 0.047, 0.07, 0.11, 0.21, 0.94], "still_changing_in_the_last_cycle": "175 to 225 and 275 to 475 °C", "earlier_cycles_that_did_grow_where_the_last_doesn't,_if_ten_or_more": {"150 °C": 18, "175 °C": 10, "200 °C": 25, "325 °C": 69, "350 °C": 44, "375 °C": 68}, "at_200_°C_where_the_cycles_give_no_growth": {"left_on_each_nm2": {"F*": 5.7, "P*": 1.9, "O*": 0.052}, "most_limiting_step": "Co(PF3)4* → Co(PF3)3* + PF3*, in the dose and purge of CoH(PF3)4. Its barrier on the bare face is 0.74 eV. Made ten times faster both ways, it raises the growth a few cycles later from 0.1 to 0.33, the most of 12 tried that pile up no residue. Over the last 20 of 200 more cycles the mean growth is 0.19 with that haste, and 0.083 without."}}, "optB88-vdW": {"outcomes": {"50 to 200 °C": "unlimited growth, with solid C favoured", "225 to 425 °C": "unlimited growth, with solid C favoured; the precursor by itself deposits more if its residues can form Co2P", "450 to 650 °C": "unlimited growth, with solid Co2P favoured; the precursor by itself deposits more if its residues can form Co2P"}, "°C": [100, 150, 200, 250, 300, 350, 400], "Co in a cycle": [1.4, 8.3, 50, 1.9, 2.8, 3.0], "Co from the precursor alone": [2.9, 24, 68, 4.2, 3.0, 2.8, 1.5], "the same if its residues can form solids": [0.16, 3.8, 20, 72, 210, 530, 930], "still_changing_in_the_last_cycle": "100 to 125 and 225 to 650 °C"}, "RPBE": {"outcomes": {"50 to 650 °C": "no growth of Co"}, "°C": [100, 150, 200, 250, 300, 350, 400], "Co in a cycle": [0, 0, 0, 0, 0, 0, 0], "Co from the precursor alone": [0, 0, 0, 0, 0, 0, 0], "at_400_°C_where_the_cycles_give_no_growth": {"left_on_each_nm2": {}}}, "rev-vdW-DF2, if every adsorbate crowds every other": {"50 °C": "no growth of Co, with solid Co2P favoured", "75 °C": "unlimited growth, with solid Co2P favoured", "100 to 225 °C": "unlimited growth, with solid C favoured", "250 to 275 °C": "unlimited growth, with solid Co2P favoured; the precursor by itself deposits more if its residues can form Co2P", "300 to 450 °C": "unlimited growth, with solid C favoured; the precursor by itself deposits more if its residues can form Co2P", "475 to 650 °C": "unlimited growth, with solid Co2P favoured; the precursor by itself deposits more if its residues can form Co2P"}}, "one_simulated_cycle": {"about": "Cycle 100 of rev-vdW-DF2's simulation at 75 °C, on each nm². Only the largest amounts are given.", "doses": [{"dose": "CoH(PF3)4", "gases_given_off_less_taken_up": {"PF3(g)": 1.2, "CoH(PF3)4(g)": -0.36, "H2(g)": 0.093}, "left_after_its_purge": {"F*": 3.5, "CO*": 2.1, "PF*": 0.79, "P*": 0.64, "H*": 0.56, "PF3*": 0.28}}, {"dose": "CH3OH", "gases_given_off_less_taken_up": {"PF3(g)": 0.22, "H2(g)": 0.11, "CH3OH(g)": -0.014}, "left_after_its_purge": {"F*": 3.7, "CO*": 2.1, "P*": 0.82, "PF*": 0.62, "H*": 0.39, "PF3*": 0.061}}], "atoms_still_piling_up_in_each_cycle": {"C": 0.014, "O": 0.014}}, "simulated_window_up_to_400_°C": {"rev-vdW-DF2": "none", "r²SCAN+rVV10": "none", "optB88-vdW": "none", "RPBE": "none", "agreement": "No functional has one.", "rev-vdW-DF2, if every adsorbate crowds every other": "none", "self-limited growth, without the window's other conditions": {"rev-vdW-DF2": "none", "r²SCAN+rVV10": "225 to 275 °C", "optB88-vdW": "none", "RPBE": "none"}}}